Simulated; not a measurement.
{"subject": "InSb with Sn on 1.56% of the In sites (2.3×10²⁰ cm⁻³)", "series": ["Dopants on 1.56% of the In sites of InSb (2.3×10²⁰ cm⁻³)", "Sn on In in InSb"], "host": {"name": "InSb", "space_group": "F-43m", "conventional_vectors_ang": {"a": [6.521, 0.0, 0.0], "b": [0.0, 6.521, 0.0], "c": [0.0, 0.0, 6.521]}, "about": "Its lattice was relaxed beforehand in our DFT code, with r²SCAN+rVV10.", "conduction_edge_at": "Γ", "valence_edge_at": "Γ"}, "cell": {"about": "One neutral dopant in a periodic cell with the undoped lattice, so the dopants form an ordered array, all of them substitutional, with no pairs, clusters or compensating defects. It doesn't show whether so much can be dissolved, or how much of it would be active in a real sample. In particular, one neutral dopant can't form a negative DX centre by taking another's electron.", "formula": "In63Sb64Sn", "nearest_dopants_apart_ang": 18.4, "vectors_ang": [[0.0, 13.041, 13.041], [13.041, 0.0, 13.041], [13.041, 13.041, 0.0]]}, "structure": {"method": "r²SCAN in VASP 6.6.1 (our patched build), on a k-mesh of 3×3×3, through Γ, with our own optimiser. PBEsol first relaxed 6 starts with no symmetry in a cell of 64 atoms: the dopant on its site, with its neighbours moved out or in, with a bond broken in either of two ways, and shaken. r²SCAN then relaxed the lowest few there, each with the symmetry that it nearly had, and the best once more with no symmetry and a bond stretched. The lowest, and up to three others that might be lower at this concentration, were then relaxed in this cell. A form with less symmetry is taken only if it's lower by about 0.03 eV. In r²SCAN, a dopant whose valence differs from the replaced atom's began with a moment, and unless one is given lost it, or was lower without it. A hybrid's own relaxation, which wasn't run, might trap a carrier that this leaves free.", "site": "In site, beside 4 Sb", "point_group": "-43m", "keeps_the_site's_symmetry": true, "dopant's_move_ang": 0.0, "bonds_ang": ["Sb 2.854", "Sb 2.854", "Sb 2.854", "Sb 2.854"], "the_replaced_atom's_bonds_ang": ["Sb 2.824", "Sb 2.824", "Sb 2.824", "Sb 2.824"], "atoms_near_the_dopant_ang": ["Sn 0.000 0.000 0.000", "Sb 1.648 -1.648 -1.648", "Sb -1.648 -1.648 1.648", "Sb 1.648 1.648 1.648", "Sb -1.648 1.648 -1.648"]}, "lattice_strain": {"no_result": "It's left out, as this cell's k-mesh is too coarse. "}, "bands": {"method": "Each method is a self-consistent run in VASP 6.6.1 (our patched build) on the structure above, with a Gaussian smearing of 0.08 eV and no spin–orbit coupling. Our own script unfolds its orbitals by projecting them on the host's Bloch states. A doped cell's band edge is where most of the weight of the host's edge state has gone, so the dopant's own states may lie in the gap beyond it. Where the dopant splits degenerate states, an edge or valley is the mean of those that fold onto one k-point of the cell. Changes are from the same cell with no dopant, and an edge's own shift is against the mean potential at the cores of the host's atoms beyond the dopant's neighbours. A share on an atom is that of the weight within all the atoms' spheres. Carriers count as free where over half of their orbital (or 35%, if that gives a whole number of them) lies on the host's few states nearest the edge, or nearly all on its nearest dozen, and the edge itself holds some. Two filled orbitals that share one such state evenly count as one. The plane waves reach 330 eV, with the PAW files In_d_GW, Sb_GW and Sn_d. The undoped host's Fermi surface for that many carriers comes from fine k-meshes of its primitive cell, in the same method, at 0 K, and gives the rigid bands' values. The unfolded band's shift and slope at 4 pairs of k-points then give the values with the dopant, and those with the same carriers in a uniform background in its place. Those points lie away from the array's Bragg planes, on HSE06's surface for the nearest of 0.5, 1, 2 or 3 carriers in the cell. An ordered array also slows an orbital just by mixing in the host's states that it folds nearby, as a random alloy wouldn't. So the slope is divided by that which the same mixture of up to 14 of the nearest would have in the rigid bands. The Fermi level and the edges keep the array's repulsion between those states, except among nearly level ones, whose mean is taken. The optical mass is ne²/ε₀ωp², with ωp unscreened, so a measured plasma edge lies lower by about √ε∞. It has no enhancement by phonons. None of these functionals has the carriers' dynamical screening, which narrows a real doped crystal's gap, and only the hybrid has part of their exchange. The absorption edge is the lowest vertical transition that the carriers don't block, whether or not it's allowed, with no excitons or band tails. The band that holds no carriers is taken to shift as its edge does.", "known_error": "The masses missed our check against measured plasma energies: for 10 pairs of host and dopant, HSE06's median error was 32%, and the meta-GGAs' 19 to 34%. In HSE06, Mo in In₂O₃ got no mass, and counts as a miss. P in Ge was within 1%, Sn in In₂O₃ about 10% too light, C in GaAs 45% too heavy, and Nb in SrTiO₃ 65% too light. Two labs' masses for Al in ZnO themselves differ by a factor of 1.8. The rise of the absorption edge, or of the Fermi level over the valence edge, missed our check: for 10 donors in oxides and GaN, HSE06's was always above the measured one, by a median of 0.24 eV, or 82%, and the meta-GGAs' by 0.23 to 0.29 eV. It had the right order in 39 of the 41 pairs of one lab's samples that differ by over 0.05 eV. The gap's narrowing by carriers missed our check: for Si in β-Ga₂O₃ and Zn in GaAs, HSE06 gave only about 12% of that inferred from measurements, and the meta-GGAs about 5%. In our tests on F in ZnO and Al in Si, a cutoff of 620 eV with finer grids moved the meta-GGAs' change of gap, Fermi level and mass by at most 1%. For Al in 54 atoms of Si, a finer k-mesh moved HSE06's by 3%, 1% and under 1%. The array's shape matters. For 147 dopants in two shapes of cell, scaled to one concentration, r²SCAN's change of gap differed by a median of 0.012 eV (28% of it), and for one in ten by over 0.04 eV, or more than its own size. Between two shapes of cell, for 120 donors and acceptors in r²SCAN, the dopant's effect on the Fermi level differed by a median of 0.006 eV (2% of its depth), and for one in ten by over 0.04 eV (9%). Its effect on the mass differed by under 4% of the mass for nine in ten. ", "r²SCAN, a meta-GGA": {"k_mesh": "3×3×3, through Γ", "spin": "It was run without spin.", "outcome": "Each dopant gives 1 free electron to the host's conduction band, or 2.3×10²⁰ cm⁻³.", "gap_change_eV": -0.041, "conduction_edge": {"shift_eV": -0.06, "weight_kept_percent": 96, "on_the_dopant_percent": 1.8}, "valence_edge": {"shift_eV": -0.019, "weight_kept_percent": 100, "on_the_dopant_percent": 0.2}, "free_electrons": {"with_the_dopant": {"fermi_level_above_the_conduction_edge_eV": 0.859, "fermi_level_above_the_valence_edge_eV": 0.924, "absorption_edge's_rise_eV": 0.853, "optical_mass_in_electron_masses": 0.158, "unscreened_plasma_energy_eV": 1.4}, "undoped_in_a_uniform_background": {"gap_change_eV": -0.001, "fermi_level_above_the_conduction_edge_eV": 0.841, "absorption_edge's_rise_eV": 0.875, "optical_mass_in_electron_masses": 0.159, "unscreened_plasma_energy_eV": 1.4}, "undoped_with_rigid_bands": {"fermi_level_above_the_conduction_edge_eV": 0.842, "absorption_edge's_rise_eV": 0.877, "optical_mass_in_electron_masses": 0.159, "unscreened_plasma_energy_eV": 1.4, "states_at_the_fermi_level_per_eV_cm3": 1.9e+21}, "rigid_bands'_change_with_spin_orbit_coupling": {"fermi_level's_depth_eV": -0.123, "optical_mass_percent": 0}}, "band_at_the_fermi_surface": {"slope_over_the_undoped_band's": 1.01, "at_each_pair_of_k_points": [1.0, 1.0, 1.0, 1.02], "with_only_the_seven_nearest_put_down_to_the_array": 1.01, "with_the_array's_own_slowing": 0.95, "weight_kept_percent": 96, "on_the_dopant_percent": 2.8, "mostly_in_its_shell": "s", "on_the_replaced_atom_when_undoped_percent": 0.8}}, "TASK, a meta-GGA made for band gaps": {"k_mesh": "3×3×3, through Γ", "spin": "It was run without spin.", "outcome": "Each dopant gives 1 free electron to the host's conduction band, or 2.3×10²⁰ cm⁻³.", "gap_change_eV": -0.053, "conduction_edge": {"shift_eV": -0.072, "weight_kept_percent": 95, "on_the_dopant_percent": 2.3}, "valence_edge": {"shift_eV": -0.019, "weight_kept_percent": 100, "on_the_dopant_percent": 0.2}, "free_electrons": {"with_the_dopant": {"fermi_level_above_the_conduction_edge_eV": 0.924, "fermi_level_above_the_valence_edge_eV": 1.275, "absorption_edge's_rise_eV": 0.923, "optical_mass_in_electron_masses": 0.174, "unscreened_plasma_energy_eV": 1.34}, "undoped_in_a_uniform_background": {"gap_change_eV": -0.005, "fermi_level_above_the_conduction_edge_eV": 0.898, "absorption_edge's_rise_eV": 0.944, "optical_mass_in_electron_masses": 0.173, "unscreened_plasma_energy_eV": 1.34}, "undoped_with_rigid_bands": {"fermi_level_above_the_conduction_edge_eV": 0.899, "absorption_edge's_rise_eV": 0.951, "optical_mass_in_electron_masses": 0.174, "unscreened_plasma_energy_eV": 1.34, "states_at_the_fermi_level_per_eV_cm3": 1.9e+21}}, "band_at_the_fermi_surface": {"slope_over_the_undoped_band's": 1.0, "at_each_pair_of_k_points": [1.0, 1.01, 1.0, 0.99], "with_only_the_seven_nearest_put_down_to_the_array": 1.0, "with_the_array's_own_slowing": 1.0, "weight_kept_percent": 97, "on_the_dopant_percent": 3.4, "mostly_in_its_shell": "s", "on_the_replaced_atom_when_undoped_percent": 0.7}}, "LAK, a meta-GGA made for gaps and bonding": {"k_mesh": "3×3×3, through Γ", "spin": "It was run without spin.", "outcome": "Each dopant gives 1 free electron to the host's conduction band, or 2.3×10²⁰ cm⁻³.", "gap_change_eV": -0.048, "conduction_edge": {"shift_eV": -0.067, "weight_kept_percent": 94, "on_the_dopant_percent": 2.3}, "valence_edge": {"shift_eV": -0.018, "weight_kept_percent": 100, "on_the_dopant_percent": 0.2}, "free_electrons": {"with_the_dopant": {"fermi_level_above_the_conduction_edge_eV": 0.785, "fermi_level_above_the_valence_edge_eV": 1.083, "absorption_edge's_rise_eV": 0.772, "optical_mass_in_electron_masses": 0.163, "unscreened_plasma_energy_eV": 1.38}, "undoped_in_a_uniform_background": {"gap_change_eV": -0.003, "fermi_level_above_the_conduction_edge_eV": 0.762, "absorption_edge's_rise_eV": 0.795, "optical_mass_in_electron_masses": 0.164, "unscreened_plasma_energy_eV": 1.38}, "undoped_with_rigid_bands": {"fermi_level_above_the_conduction_edge_eV": 0.763, "absorption_edge's_rise_eV": 0.798, "optical_mass_in_electron_masses": 0.164, "unscreened_plasma_energy_eV": 1.38, "states_at_the_fermi_level_per_eV_cm3": 1.9e+21}}, "band_at_the_fermi_surface": {"slope_over_the_undoped_band's": 1.0, "at_each_pair_of_k_points": [1.0, 1.0, 1.0, 1.01], "with_only_the_seven_nearest_put_down_to_the_array": 1.0, "with_the_array's_own_slowing": 0.95, "weight_kept_percent": 96, "on_the_dopant_percent": 3.0, "mostly_in_its_shell": "s", "on_the_replaced_atom_when_undoped_percent": 0.8}}, "no_result": {"HSE06": "It wasn't run in this cell."}}, "run_times": ["PBEsol relaxation of a doped cell in VASP, 6 runs (64 atoms): 310 to 1,178 s each on 8 vCPUs (Intel Xeon).", "r²SCAN relaxation of a doped cell in VASP, 3 runs (64 to 128 atoms): 446 to 3,693 s each on 32 vCPUs (AMD EPYC, Intel Xeon).", "r²SCAN bands of the doped cell in VASP (128 atoms): 5,212 s on 32 vCPUs (AMD EPYC).", "r²SCAN bands of the undoped cell in VASP (128 atoms): 5,148 s on 32 vCPUs (AMD EPYC).", "r²SCAN bands of the undoped cell with carriers in a uniform background in VASP (128 atoms): 4,744 s on 32 vCPUs (Intel Xeon).", "TASK bands of the doped cell in VASP (128 atoms): 5,146 s on 32 vCPUs (AMD EPYC).", "TASK bands of the undoped cell in VASP (128 atoms): 3,675 s on 32 vCPUs (Intel Xeon).", "TASK bands of the undoped cell with carriers in a uniform background in VASP (128 atoms): 7,038 s on 32 vCPUs (Intel Xeon).", "LAK bands of the doped cell in VASP (128 atoms): 5,055 s on 32 vCPUs (AMD EPYC).", "LAK bands of the undoped cell in VASP (128 atoms): 3,340 s on 32 vCPUs (Intel Xeon).", "LAK bands of the undoped cell with carriers in a uniform background in VASP (128 atoms): 8,158 s on 32 vCPUs (Intel Xeon).", "r²SCAN stress of the doped cell in VASP (128 atoms): 5,187 s on 32 vCPUs (AMD EPYC).", "r²SCAN stress of the undoped cell in VASP (128 atoms): 5,596 s on 32 vCPUs (AMD EPYC)."]}